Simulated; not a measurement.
{"formula": "Mn8O13F3", "space_group": "P1", "property": "electric field gradients and quadrupole couplings", "method": {"name": "r²SCAN+U (U = 1.7 eV on Mn)", "program": "dft", "known_error": "In our tests on 74 crystals, none a known magnet or with a U, 83 quadrupole couplings lay typically 10% from the measured ones, but small ones can be far off, and in four salts with nearly degenerate d orbitals Fe's Mössbauer splittings were mostly 1.6 to 3 times too large."}, "notes": ["The gradients are for atoms at rest. Vzz is the tensor's principal value of largest size. A coupling is the size of eQVzz/h, for the isotope's tabulated quadrupole moment Q (Stone, IAEA, INDC(NDS)-0833, 2021). A site's number counts its element's sites in the structure's order.", "The gradients are those of the magnetic state, whose order, uneven filling of the orbitals or slight distortion can give a site a gradient or an asymmetry that the structure's symmetry forbids. Where it makes a site's atoms differ, the largest is given. An NQR line leaves out the hyperfine field of that order, which would split it.", "The remaining notes are on the crystal's structure and ground state.", "r²SCAN+U can choose the wrong magnetic order, or give one to a crystal that really has none."], "caution": "Some of these results are doubtful; see the notes after them.", "structure": {"cell": {"a": 4.885, "b": 6.951, "c": 7.07, "alpha": 101.63, "beta": 90.64, "gamma": 90.43}, "sites": [["Mn", "1a", 0, 0, 0], ["Mn", "1a", -0.0001, 0.4811, 0.5156], ["Mn", "1a", 0.4652, 0.3441, 0.1473], ["Mn", "1a", 0.4831, 0.323, 0.6676], ["Mn", "1a", 0.4987, 0.8235, 0.6609], ["Mn", "1a", 0.5192, 0.8469, 0.1482], ["Mn", "1a", 0.9654, 0.4767, 0.0126], ["Mn", "1a", 0.9788, 0.9802, 0.5117], ["O", "1a", 0.1444, 0.4703, 0.2576], ["O", "1a", 0.154, 0.2299, 0.5203], ["O", "1a", 0.1703, 0.9612, 0.7435], ["O", "1a", 0.285, 0.3479, 0.9215], ["O", "1a", 0.3198, 0.5726, 0.6378], ["O", "1a", 0.3301, 0.0856, 0.1398], ["O", "1a", 0.648, 0.5893, 0.1396], ["O", "1a", 0.6642, 0.0716, 0.6329], ["O", "1a", 0.6759, 0.8552, 0.9155], ["O", "1a", 0.7859, 0.2493, 0.0194], ["O", "1a", 0.8159, 0.4664, 0.7528], ["O", "1a", 0.8224, 0.7282, 0.5188], ["O", "1a", 0.8316, 0.9702, 0.2545], ["F", "1a", 0.175, 0.7243, 0.019], ["F", "1a", 0.3108, 0.8485, 0.3892], ["F", "1a", 0.6637, 0.3505, 0.3932]], "relaxed_in": "r²SCAN+U (U = 1.7 eV on Mn)", "starting_structure": "a calculated one from the Materials Project"}, "values": {"sites": {"Mn1": {"Vzz_1e21_V_per_m2": -2.27, "asymmetry": 0.62, "Vzz_axis": "towards a neighbouring O", "isotope": "55Mn", "quadrupole_coupling_size_MHz": 18.1, "highest_NQR_line_MHz": 5.09}, "Mn2": {"Vzz_1e21_V_per_m2": 2.72, "asymmetry": 0.31, "Vzz_axis": "towards a neighbouring F", "isotope": "55Mn", "quadrupole_coupling_size_MHz": 21.7, "highest_NQR_line_MHz": 6.4}, "Mn3": {"Vzz_1e21_V_per_m2": 2.88, "asymmetry": 0.8, "Vzz_axis": "along its bonds to F and O", "isotope": "55Mn", "quadrupole_coupling_size_MHz": 23.0, "highest_NQR_line_MHz": 6.28}, "Mn4": {"Vzz_1e21_V_per_m2": -2.48, "asymmetry": 0.93, "Vzz_axis": "towards a neighbouring O", "isotope": "55Mn", "quadrupole_coupling_size_MHz": 19.8, "highest_NQR_line_MHz": 5.29}, "Mn5": {"Vzz_1e21_V_per_m2": 2.06, "asymmetry": 0.48, "Vzz_axis": "at 13° to its shortest bond (to O)", "isotope": "55Mn", "quadrupole_coupling_size_MHz": 16.4, "highest_NQR_line_MHz": 4.73}, "Mn6": {"Vzz_1e21_V_per_m2": -2.74, "asymmetry": 0.89, "Vzz_axis": "towards a neighbouring O", "isotope": "55Mn", "quadrupole_coupling_size_MHz": 21.9, "highest_NQR_line_MHz": 5.89}, "Mn7": {"Vzz_1e21_V_per_m2": -3.53, "asymmetry": 0.51, "Vzz_axis": "towards a neighbouring O", "isotope": "55Mn", "quadrupole_coupling_size_MHz": 28.2, "highest_NQR_line_MHz": 8.07}, "Mn8": {"Vzz_1e21_V_per_m2": 3.64, "asymmetry": 0.35, "Vzz_axis": "along its bonds to F and O", "isotope": "55Mn", "quadrupole_coupling_size_MHz": 29.1, "highest_NQR_line_MHz": 8.53}, "O1": {"Vzz_1e21_V_per_m2": -11.2, "asymmetry": 0.43, "isotope": "17O", "quadrupole_coupling_size_MHz": 6.93, "highest_NQR_line_MHz": 2.01}, "O2": {"Vzz_1e21_V_per_m2": -10.0, "asymmetry": 0.48, "isotope": "17O", "quadrupole_coupling_size_MHz": 6.19, "highest_NQR_line_MHz": 1.78}, "O3": {"Vzz_1e21_V_per_m2": -11.4, "asymmetry": 0.15, "isotope": "17O", "quadrupole_coupling_size_MHz": 7.07, "highest_NQR_line_MHz": 2.11}, "O4": {"Vzz_1e21_V_per_m2": -11.5, "asymmetry": 0.29, "isotope": "17O", "quadrupole_coupling_size_MHz": 7.12, "highest_NQR_line_MHz": 2.1}, "O5": {"Vzz_1e21_V_per_m2": -11.3, "asymmetry": 0.49, "isotope": "17O", "quadrupole_coupling_size_MHz": 6.99, "highest_NQR_line_MHz": 2.01}, "O6": {"Vzz_1e21_V_per_m2": -10.4, "asymmetry": 0.34, "isotope": "17O", "quadrupole_coupling_size_MHz": 6.46, "highest_NQR_line_MHz": 1.9}, "O7": {"Vzz_1e21_V_per_m2": -10.5, "asymmetry": 0.43, "isotope": "17O", "quadrupole_coupling_size_MHz": 6.48, "highest_NQR_line_MHz": 1.88}, "O8": {"Vzz_1e21_V_per_m2": -11.3, "asymmetry": 0.48, "isotope": "17O", "quadrupole_coupling_size_MHz": 6.97, "highest_NQR_line_MHz": 2.01}, "O9": {"Vzz_1e21_V_per_m2": -12.3, "asymmetry": 0.55, "isotope": "17O", "quadrupole_coupling_size_MHz": 7.62, "highest_NQR_line_MHz": 2.17}, "O10": {"Vzz_1e21_V_per_m2": -11.5, "asymmetry": 0.29, "isotope": "17O", "quadrupole_coupling_size_MHz": 7.1, "highest_NQR_line_MHz": 2.1}, "O11": {"Vzz_1e21_V_per_m2": -11.4, "asymmetry": 0.28, "isotope": "17O", "quadrupole_coupling_size_MHz": 7.05, "highest_NQR_line_MHz": 2.08}, "O12": {"Vzz_1e21_V_per_m2": -9.82, "asymmetry": 0.48, "isotope": "17O", "quadrupole_coupling_size_MHz": 6.08, "highest_NQR_line_MHz": 1.75}, "O13": {"Vzz_1e21_V_per_m2": -11.9, "asymmetry": 0.45, "isotope": "17O", "quadrupole_coupling_size_MHz": 7.34, "highest_NQR_line_MHz": 2.12}, "F1": {"Vzz_1e21_V_per_m2": 10.1, "asymmetry": 0.84}, "F2": {"Vzz_1e21_V_per_m2": 10.2, "asymmetry": 0.88}, "F3": {"Vzz_1e21_V_per_m2": 10.6, "asymmetry": 0.84}}}, "ground_state": {"method": "r²SCAN+U", "program": "dft", "energy_above_hull_meV_per_atom": 60, "magnetic_order": "ferromagnetic", "kind_of_order_is_decided_in_this_method": false}, "notes_on_the_results": {"notes": ["By Löwdin's projections, Mn3's d orbitals hold 4.94 electrons, and dxy + dx²−y² − (dxz + dyz)/2 − dz² is +0.01, with z along the axis of Vzz; Mn7's d orbitals hold 4.94 electrons, and dxy + dx²−y² − (dxz + dyz)/2 − dz² is 0.00, with z along the axis of Vzz; Mn8's d orbitals hold 4.93 electrons, and dxy + dx²−y² − (dxz + dyz)/2 − dz² is +0.05, with z along the axis of Vzz. These counts move charge from anions to cations, so they compare only between sites with like neighbours, and to about 0.03 electron. A positive imbalance makes Vzz more positive, but uneven p orbitals, which aren't counted, often outweigh it.", "At O1, O2, O3, O4, O5, O6, O7, O8, O9, O10, O11, O12, O13, F1, F2 and F3, a coarser mesh of k-points may change the gradient by up to a quarter, or by 0.04 × 10²¹ V/m² where it is small.", "Where the asymmetry is near 1, Vzz's sign and axis say little.", "The remaining notes are on the crystal's structure and ground state.", "The electrons with a U may settle in several states, and this is the lowest that a search found in this cell.", "The crystal comes out as a metal with its U, which suits insulators: a U favours moments, and an order of charges or orbitals that would open a gap can be missed."]}, "run_times": {"this_property": ["r²SCAN+U single point with electric field gradients, 2 runs (24 atoms, spin-polarised): 5.9 min (360 k-points) and 13 min (784 k-points) on 16 vCPUs (Intel Xeon).", "r²SCAN+U single point (24 atoms, 360 k-points, spin-polarised): 7.7 min on 16 vCPUs (Intel Xeon).", "Together these used 7.2 vCPU-hours."]}}